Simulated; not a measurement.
{"material": "amorphous SiO₂/largely crystalline HfO₂ with an oxide layer of Ag, at 10.9×10¹⁴ cations/cm²", "family": "thinner and thicker dipole layers between amorphous silica and largely crystalline hafnia", "design": {"dopant": "Ag", "codopant": null, "share": 50, "cations": 12}, "added_cations_1e14_per_cm2": {"Ag": 10.88}, "method": "Learned potentials made this structure. NEP89 quenched the two films, and PET-MAD relaxed them, and then, with every mass set to 25 u, melted the middle of the stack at 5000 K, held it at 3200 K for 4.5 ps, cooled it to 1400 K in 9 ps and then to 100 K, and relaxed it. r²SCAN at 500 eV (PAW, Γ point, dipole correction) then relaxed it for up to 12 steps, towards 0.12 eV/Å. Atoms tagged 0 stayed where the potentials put them, and those tagged 2 moved as one body. The undoped stacks' and crystalline oxides' values were calculated beforehand in the DFT code, with the same PAW files. A threshold shift is the vacuum step of a blank, which is the same stack with a layer of HfO₂, less this stack's. The blank's layer has as many cations as this one. What HSE06 adds to the blank is taken from a blank with eight. No cell was tested for whether bonds still join the silica to the hafnia.", "check_against_measurements": "At this dose the method failed its check. With La, Al and Y, mean shifts from the blank were 0.37 V off, where predicting no shift gives 0.29, though the three came out in the measured order. From the stack with no layer, which wasn't the check's zero, they were 0.20 V off. The measured values were interpolated or scaled from other doses, and the other elements and quantities are unchecked at this one. No measured shift was compared for Ag.", "limits": "There is no silicon channel, gate metal or fixed charge, and the layer was put at the interface by hand. The potentials have no explicit long-range electrostatics. PET-MAD's energies favour large dipoles more than r²SCAN's do, so it probably exaggerates differences between layers. The slab's free faces can set its gap. The melt's height is fixed by an assumed volume for each oxide, which the added thickness mostly repeats.", "note": "This is one small glass. Its step scatters from glass to glass by 0.6 to 1.2 V, depending on the layer, so only the mean of many is a prediction. A state's shares are as the DFT code divides it among the atoms, and another division would give other shares.", "zero_of_the_shifts": "The blank only adds HfO₂ to HfO₂, which should shift nothing, yet its vacuum step lies 0.41 ± 0.05 V from that of the stack with no layer, for an unknown cause. So the zero of these shifts is unsure by about that much, and those from the blank were mostly more negative than the measured ones.", "threshold_shift_of_all_cells_V": {"mean": -1.134, "standard_error": 0.082, "cells": 111, "mean_from_the_stack_with_no_layer": -0.73}, "r2SCAN": {"vacuum_step_hafnia_less_silica_eV": 0.386, "slab_gap_eV": 1.915, "highest_filled_state_shares": {"O": 0.86, "Si": 0.0, "Hf": 0.04, "Ag": 0.1}, "lowest_empty_state_shares": {"O": 0.37, "Si": 0.03, "Hf": 0.03, "Ag": 0.58}, "threshold_shift_V": -1.994, "largest_force_left_eV_per_angstrom": 0.321, "dopants": {"Ag": {"effective_coordination_number": 2.62, "oxygen_bond_angstrom": 2.246, "share_of_its_oxygens_on_Si": 0.57, "share_of_its_oxygens_on_Hf": 0.48}}, "Si_O_Si_bridges": 44, "oxygens_on_one_Si": 8, "O_O_bonds": 0}, "structure_from_the_learned_potentials": {"cell_angstrom": [10.5, 10.5, 30.0], "elements": "O Si O O O O Si O O O Si O O O Si O O Si O Si O Si O O O Si O Si Si O Si Si O O O O Si O O O O O Si O O O O O Si Si Si Si O O O O O O O O Si O O Si Si Si O O Si O Si O Hf O O O Hf Hf Hf O O O Hf Hf O O O Hf Hf O O Hf O O O O Hf O O Hf Hf Hf O O O O O O Hf O Hf O O O O O Hf O Hf Hf O Hf O Hf O O O O O O Hf O Hf O O O O O Hf Hf O O O O Ag O Ag Ag Ag Ag Ag O Ag Ag O Ag Ag Ag Ag O O O", "tags": "101011110110010110111010100010111101110000100001001010100100000101101100222222211122122112121111122112221122211121212121212121212211221212111211111111111111111111", "positions_angstrom": [[7.408, 9.513, 13.131], [9.276, 6.598, 9.067], [8.88, 9.569, 11.03], [2.996, 5.014, 5.35], [7.036, 1.892, 11.622], [6.858, 7.627, 11.342], [0.236, 0.113, 14.347], [9.94, 0.618, 12.988], [1.563, 6.036, 7.081], [8.988, 6.272, 10.602], [10.078, 0.076, 11.462], [9.256, 2.443, 7.635], [2.486, 1.594, 9.074], [4.889, 6.421, 12.622], [8.118, 1.306, 7.524], [6.366, 10.028, 10.669], [1.895, 5.782, 12.662], [5.619, 5.34, 8.621], [3.102, 0.378, 11.572], [3.512, 0.68, 10.014], [10.108, 9.185, 14.841], [3.418, 9.474, 7.604], [2.974, 8.343, 12.478], [8.483, 7.932, 8.549], [9.811, 5.077, 12.833], [4.455, 5.193, 6.053], [5.246, 6.572, 5.691], [1.819, 4.564, 6.418], [4.026, 7.545, 13.472], [4.248, 5.209, 7.711], [2.204, 9.756, 12.364], [0.095, 2.956, 10.392], [0.16, 1.179, 15.553], [9.136, 3.673, 10.699], [0.328, 7.123, 9.014], [7.244, 5.161, 12.125], [7.387, 9.151, 11.546], [1.05, 3.441, 11.599], [0.644, 3.569, 8.922], [4.739, 2.2, 7.767], [10.146, 8.079, 6.639], [4.772, 8.794, 7.028], [6.09, 6.216, 11.565], [6.522, 4.073, 8.102], [7.016, 1.912, 6.49], [3.622, 9.763, 9.207], [6.17, 6.789, 8.149], [4.891, 1.497, 10.173], [5.922, 2.996, 7.011], [5.887, 7.631, 6.776], [6.482, 1.141, 10.338], [8.675, 8.676, 7.123], [0.884, 9.573, 11.431], [8.685, 10.321, 7.172], [10.326, 1.341, 10.454], [0.257, 4.085, 6.314], [2.465, 3.141, 6.939], [5.08, 8.764, 13.807], [2.119, 8.528, 7.457], [7.323, 1.287, 8.938], [10.026, 3.853, 7.768], [3.101, 0.407, 6.871], [5.366, 3.873, 5.751], [8.771, 4.98, 11.571], [0.922, 7.451, 7.52], [6.578, 9.003, 14.46], [1.793, 10.364, 13.805], [9.201, 5.213, 8.168], [0.963, 4.524, 12.853], [5.502, 5.488, 10.224], [3.167, 1.871, 7.619], [7.318, 8.254, 6.285], [9.768, 2.346, 23.12], [8.414, 9.35, 24.581], [3.163, 5.846, 24.591], [8.413, 5.846, 24.582], [9.781, 5.845, 23.114], [7.112, 4.093, 24.22], [9.781, 9.347, 23.112], [9.552, 1.007, 18.734], [1.675, 4.195, 19.679], [4.47, 9.193, 21.016], [1.866, 7.596, 24.221], [7.118, 7.597, 24.212], [9.504, 7.453, 18.555], [8.355, 0.61, 22.63], [5.964, 2.348, 24.649], [0.412, 2.46, 19.292], [7.235, 4.41, 19.893], [3.105, 4.088, 22.64], [6.711, 6.883, 19.943], [1.859, 0.598, 24.228], [10.178, 3.963, 18.104], [7.338, 9.49, 19.737], [5.139, 4.077, 19.261], [4.702, 10.458, 18.856], [2.654, 7.743, 20.657], [0.711, 2.346, 24.65], [5.634, 4.094, 22.836], [3.493, 4.124, 20.476], [0.282, 5.801, 18.889], [4.529, 5.846, 23.118], [0.385, 4.094, 22.837], [5.973, 5.851, 24.64], [1.657, 6.553, 17.454], [9.988, 2.151, 20.994], [3.118, 7.598, 22.636], [5.633, 0.6, 22.836], [4.517, 2.348, 23.127], [2.128, 1.503, 19.068], [5.575, 8.487, 19.408], [9.025, 5.599, 20.349], [5.974, 9.345, 24.642], [9.5, 9.399, 21.032], [5.644, 7.598, 22.824], [4.554, 1.935, 16.807], [7.112, 0.599, 24.219], [4.034, 5.918, 21.076], [4.528, 9.348, 23.12], [8.462, 0.716, 20.404], [3.155, 2.349, 24.609], [8.537, 7.725, 20.335], [8.356, 4.087, 22.632], [5.521, 3.733, 17.224], [0.722, 5.85, 24.644], [5.479, 8.35, 17.356], [3.162, 9.349, 24.592], [4.1, 2.279, 21.033], [0.385, 0.601, 22.837], [3.104, 0.61, 22.641], [3.588, 7.292, 16.953], [6.753, 3.417, 15.514], [1.86, 4.093, 24.227], [8.405, 2.348, 24.6], [1.95, 9.553, 20.456], [0.396, 7.597, 22.827], [7.428, 2.47, 20.207], [8.368, 7.598, 22.627], [3.329, 0.459, 20.341], [4.773, 10.361, 16.873], [7.308, 4.37, 17.986], [0.721, 9.344, 24.643], [1.039, 6.702, 20.422], [3.187, 9.296, 16.512], [5.162, 0.685, 12.977], [6.35, 10.224, 15.497], [2.225, 1.741, 16.56], [0.306, 3.906, 16.131], [0.669, 7.93, 16.19], [1.468, 6.798, 10.881], [8.159, 7.538, 16.941], [4.444, 5.312, 16.726], [7.085, 5.497, 15.113], [8.615, 2.206, 15.804], [7.287, 7.645, 14.975], [9.671, 7.176, 13.884], [9.521, 10.019, 17.162], [2.936, 4.587, 15.304], [6.865, 2.721, 13.536], [3.463, 7.009, 14.854], [3.727, 7.518, 18.98], [1.21, 3.764, 14.246]]}, "structure_after_r2SCAN": {"cell_angstrom": [10.5, 10.5, 30.0], "elements": "O Si O O O O Si O O O Si O O O Si O O Si O Si O Si O O O Si O Si Si O Si Si O O O O Si O O O O O Si O O O O O Si Si Si Si O O O O O O O O Si O O Si Si Si O O Si O Si O Hf O O O Hf Hf Hf O O O Hf Hf O O O Hf Hf O O Hf O O O O Hf O O Hf Hf Hf O O O O O O Hf O Hf O O O O O Hf O Hf Hf O Hf O Hf O O O O O O Hf O Hf O O O O O Hf Hf O O O O Ag O Ag Ag Ag Ag Ag O Ag Ag O Ag Ag Ag Ag O O O", "tags": "101011110110010110111010100010111101110000100001001010100100000101101100222222211122122112121111122112221122211121212121212121212211221212111211111111111111111111", "positions_angstrom": [[7.286, 9.439, 13.059], [9.276, 6.598, 9.067], [8.871, 9.487, 11.012], [2.996, 5.014, 5.35], [7.188, 1.795, 11.558], [6.881, 7.557, 11.256], [0.342, -0.102, 14.261], [10.069, 0.488, 12.921], [1.563, 6.036, 7.081], [9.038, 6.215, 10.591], [10.109, -0.039, 11.389], [9.256, 2.443, 7.635], [2.486, 1.594, 9.074], [4.982, 6.308, 12.604], [8.118, 1.306, 7.524], [6.353, 9.961, 10.57], [2.045, 5.552, 12.454], [5.619, 5.34, 8.621], [3.105, 0.297, 11.554], [3.532, 0.679, 10.03], [10.09, 9.018, 14.722], [3.418, 9.474, 7.604], [3.042, 8.159, 12.271], [8.483, 7.932, 8.549], [9.925, 4.931, 12.735], [4.455, 5.193, 6.053], [5.246, 6.572, 5.691], [1.819, 4.564, 6.418], [3.993, 7.366, 13.377], [4.248, 5.209, 7.711], [2.246, 9.566, 12.201], [0.087, 2.831, 10.321], [0.449, 0.928, 15.476], [9.153, 3.588, 10.623], [0.328, 7.123, 9.014], [7.318, 5.083, 12.076], [7.354, 9.102, 11.48], [1.099, 3.237, 11.487], [0.644, 3.569, 8.922], [4.739, 2.2, 7.767], [10.146, 8.079, 6.639], [4.772, 8.794, 7.028], [6.164, 6.139, 11.538], [6.522, 4.073, 8.102], [7.016, 1.912, 6.49], [3.622, 9.763, 9.207], [6.17, 6.789, 8.149], [4.907, 1.493, 10.198], [5.922, 2.996, 7.011], [5.887, 7.631, 6.776], [6.487, 1.082, 10.342], [8.675, 8.676, 7.123], [0.912, 9.447, 11.279], [8.685, 10.321, 7.172], [10.306, 1.219, 10.35], [0.257, 4.085, 6.314], [2.465, 3.141, 6.939], [4.956, 8.621, 13.875], [2.119, 8.528, 7.457], [7.323, 1.287, 8.938], [10.026, 3.853, 7.768], [3.101, 0.407, 6.871], [5.366, 3.873, 5.751], [8.836, 4.886, 11.519], [0.922, 7.451, 7.52], [6.531, 8.797, 14.351], [1.869, 10.032, 13.701], [9.201, 5.213, 8.168], [1.057, 4.348, 12.696], [5.52, 5.434, 10.213], [3.167, 1.871, 7.619], [7.318, 8.254, 6.285], [9.672, 1.604, 22.84], [8.317, 8.608, 24.301], [3.066, 5.104, 24.311], [8.317, 5.104, 24.302], [9.685, 5.103, 22.834], [7.016, 3.352, 23.94], [9.685, 8.606, 22.832], [9.36, 0.382, 18.398], [1.577, 3.456, 19.353], [4.387, 8.462, 20.755], [1.77, 6.854, 23.941], [7.022, 6.855, 23.932], [9.361, 6.668, 18.275], [8.258, -0.132, 22.35], [5.867, 1.606, 24.369], [0.358, 1.726, 18.997], [7.147, 3.628, 19.811], [3.009, 3.347, 22.36], [6.612, 6.193, 19.696], [1.762, -0.144, 23.948], [10.075, 3.251, 17.814], [7.276, 8.787, 19.446], [5.074, 3.409, 19.093], [4.67, 9.841, 18.696], [2.558, 7.001, 20.393], [0.615, 1.604, 24.37], [5.538, 3.352, 22.556], [3.364, 3.392, 20.235], [0.186, 5.096, 18.594], [4.433, 5.105, 22.838], [0.289, 3.352, 22.558], [5.877, 5.11, 24.36], [1.517, 5.983, 17.19], [9.944, 1.388, 20.689], [3.021, 6.857, 22.356], [5.536, -0.142, 22.556], [4.42, 1.606, 22.847], [2.045, 0.76, 18.835], [5.509, 7.798, 19.172], [8.931, 4.874, 20.155], [5.878, 8.603, 24.362], [9.416, 8.665, 20.743], [5.548, 6.856, 22.544], [4.547, 1.378, 16.589], [7.015, -0.143, 23.939], [3.919, 5.18, 20.8], [4.432, 8.606, 22.84], [8.39, -0.047, 20.149], [3.058, 1.607, 24.329], [8.447, 6.978, 20.083], [8.259, 3.346, 22.352], [5.421, 3.216, 17.063], [0.625, 5.108, 24.365], [5.398, 7.776, 17.098], [3.066, 8.608, 24.312], [4.007, 1.561, 20.765], [0.289, -0.141, 22.557], [3.008, -0.132, 22.361], [3.423, 6.747, 16.748], [6.488, 3.167, 15.292], [1.764, 3.352, 23.947], [8.309, 1.606, 24.32], [1.862, 8.801, 20.192], [0.299, 6.855, 22.547], [7.319, 1.706, 20.052], [8.272, 6.857, 22.347], [3.213, -0.262, 20.128], [4.687, 9.748, 16.761], [7.26, 3.571, 17.863], [0.625, 8.602, 24.363], [0.956, 5.939, 20.138], [3.033, 8.77, 16.442], [4.498, 0.847, 14.006], [6.422, 9.881, 15.545], [2.469, 1.346, 16.099], [0.281, 3.415, 15.857], [0.611, 7.713, 16.194], [1.59, 6.578, 10.714], [8.107, 7.084, 16.657], [4.38, 4.842, 16.577], [6.796, 5.25, 14.929], [8.374, 2.051, 16.574], [7.236, 7.374, 14.682], [9.55, 6.868, 14.029], [9.063, 9.804, 16.592], [3.044, 4.09, 15.089], [6.748, 2.406, 13.422], [3.369, 6.678, 14.658], [3.674, 6.849, 18.738], [1.302, 3.528, 14.044]]}, "run_times": ["melt and quench of 2 cells with the learned potential PET-MAD, 64 runs (162 atoms): 2,714 to 6,648 s each on 4 vCPUs (AMD EPYC, Intel Xeon).", "r²SCAN relaxation, 126 runs (162 atoms): 126 to 1,139 s each on 16 vCPUs (AMD EPYC, Intel Xeon).", "HSE06 single point, 3 runs (162 atoms): 479 to 527 s each on 16 vCPUs (AMD EPYC)."]}